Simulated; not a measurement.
{"formula": "BaZnSnF6", "space_group": "P3", "property": "piezoelectric response", "method": {"name": "r²SCAN, from the Berry phases and stresses of strained cells, the Born charges and the vibrations at Γ, at 0 K", "program": "dft", "known_error": "In our tests of r²SCAN on three crystals like wurtzite, d₃₃ was 2 to 20% from the measured one, and a soft crystal's coefficients, or those whose electrons' and atoms' parts largely cancel, can be much further off."}, "notes": ["The coefficients are the independent ones of one domain, in Voigt's notation, with x along a and y in the plane of a and b. e is for a held strain, and d for a free crystal. Both change sign in the inverted crystal.", "The values leave out spin–orbit coupling.", "The remaining notes are on the crystal's structure and ground state.", "The gap of a halide in r²SCAN is typically 25 to 35% too narrow, by our tests."], "structure": {"cell": {"a": 5.852, "c": 4.541}, "sites": [["Ba", "1a", 0, 0, 0], ["Zn", "1b", "1/3", "2/3", 0.3567], ["Sn", "1c", "2/3", "1/3", 0.4383], ["F", "3d", 0.1032, 0.7852, 0.5371], ["F", "3d", 0.4678, 0.0173, 0.1078]], "relaxed_in": "r²SCAN", "starting_structure": "a calculated one from the Alexandria database"}, "values": {"largest_longitudinal_e_C_per_m2": 1.35, "largest_longitudinal_d_pC_per_N": 30.9, "largest_shear_d_pC_per_N": 61.5, "size_of_hydrostatic_d_pC_per_N": 12.2, "largest_longitudinal_g_mV_m_per_N": 161, "largest_thickness_coupling_k2_percent": 11.1, "largest_shear_thickness_coupling_k2_percent": 12.9, "largest_clamped_film_e31f_C_per_m2": 1.99, "largest_harvesting_figure_GPa": 9.0, "e_C_per_m2": {"e11": 1.15, "e14": 0.35, "e15": -0.31, "e22": 0.42, "e31": -0.34, "e33": -0.76}, "d_pC_per_N": {"d11": 27.5, "d14": 11.2, "d15": -19.8, "d22": 8.6, "d31": 1.1, "d33": -14.3}, "elastic_constants_GPa": {"C11": 89.0, "C12": 44.7, "C13": 33.4, "C33": 57.9, "C44": 25.4, "C14": 0.1, "C15": 3.5}}, "ground_state": {"method": "r²SCAN", "program": "dft", "energy_above_hull_meV_per_atom": 49, "magnetic_order": "none"}, "notes_on_the_results": {"notes": ["The longitudinal e is largest in size along (x, y, z) = (0.58, 0.77, 0.26), at −1.35 C/m². Of that, −0.01 comes from the electrons with the atoms held, and −1.34 from the atoms' shifts, to which the vibration at 61 cm⁻¹ (64% F and 35% Sn, by kinetic energy) gives −1.01.", "A plate's most nearly longitudinal thickness vibration has a coupling k² of up to 11.1%, with the plate's normal along c. Along it, the static permittivity with the cell held is 8.9, and the stiffness against stretching is 58 GPa. A shear thickness vibration's k² is up to 12.9%, with the normal along (x, y, z) = (0.06, 0.86, 0.50). Its motion is along (x, y, z) = (1.00, −0.03, 0.03), with an e of 1.07 C/m² in size and a stiffness at zero field of 23.5 GPa. The static permittivity along that normal is 37.5.", "In a film that its substrate holds in the plane, the transverse coefficient e₃₁,f, which is the charge on its faces for a stretch in the plane, is up to 1.99 C/m² in size, with the film's normal along (x, y, z) = (0.61, 0.80, 0.00). With that normal, e₃₁,f is +1.99 C/m² for a stretch along (x, y, z) = (0.78, −0.59, −0.22), against +0.40 for one across that. Of the +1.99, +0.14 comes from the electrons with the atoms held, and +1.85 from the atoms' shifts, to which the vibration at 61 cm⁻¹ (64% F and 35% Sn, by kinetic energy) gives +1.52. The harvesting figure e₃₁,f²/ε is up to 9.0 GPa, with the normal along (x, y, z) = (0.60, 0.80, 0.00), where the film's relative permittivity is 49.7.", "In size, the largest longitudinal d is 30.9 pC/N, along (x, y, z) = (0.57, 0.79, 0.21). The largest voltage coefficient g of a plate with electrodes on its faces, which is d over the free crystal's permittivity, both along its normal, is 161 mV m/N, along c. The largest shear coefficient of any cut is 61.5 pC/N in size, with the field along (x, y, z) = (0.09, 0.99, 0.09), and the shear in a plane that contains the field. The hydrostatic coefficient, which is the polarisation that an equal pressure on all sides gives, is 12.2 pC/N in size. For a field along the polar axis, in whichever sense gives the larger result, the least of the three principal strain coefficients is −1.1 pC/N."]}, "run_times": {"this_property": ["r²SCAN DFPT Γ-point phonons, permittivity and Born charges with their ground state (9 atoms, 80 k-points, further k-points of its own for the field's response): 15 s on 16 vCPUs (Intel Xeon).", "r²SCAN single point with Berry-phase polarisation, 5 runs (9 atoms, 150 k-points): 7 to 36 s each on 4 vCPUs, summing to 1.7 min.", "Together these used 11 vCPU-minutes."]}}